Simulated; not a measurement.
{"formula": "Sr2CeRhO6", "space_group": "P2_1/c", "property": "refractive index and optical absorption", "method": {"name": "r²SCAN by independent particles, moved to HSE06's gap, without excitons, local fields, phonons or spin–orbit coupling", "program": "dft"}, "notes": ["Coordinates of k are in the reciprocal axes of the conventional cell.", "The remaining notes are on the crystal's structure and ground state.", "r²SCAN leaves the 4f electron of trivalent Ce at the Fermi level, which can make an insulator a metal. A partly filled 4f shell has several states in r²SCAN, and a calculation can end in one that is up to 0.1 eV per atom above the lowest.", "r²SCAN can choose the wrong magnetic order, or give one to a crystal that really has none."], "caution": "Some of these results are doubtful; see the notes after them.", "values": {"refractive_index_at_589_nm": null, "onset_of_direct_absorption_at_1_per_μm_eV": null}, "structure": {"cell": {"a": 5.834, "b": 5.85, "c": 10.016, "beta": 125.11}, "sites": [["Sr", "4e", 0.2625, 0.0343, 0.7518], ["Ce", "2a", 0, 0, 0], ["Rh", "2d", 0.5, 0, 0.5], ["O", "4e", 0.1896, 0.0168, 0.2661], ["O", "4e", 0.2693, 0.7095, 0.0413], ["O", "4e", 0.3409, 0.2314, 0.0415]], "relaxed_in": "r²SCAN", "starting_structure": "a calculated one from the Alexandria database"}, "ground_state": {"method": "r²SCAN", "program": "dft", "energy_above_hull_meV_per_atom": 25, "magnetic_order": "ferromagnetic"}, "notes_on_the_results": {"notes": ["The unshifted direct gap is under 0.15 eV. The dipoles grow as one over that gap, and a shift doesn't shrink them, so the absorption near the edge can be far too high. So none of the figures in these notes is given as a value.", "Optical spectrum by independent particles, in the DFT code with r²SCAN, without excitons, local fields, phonons or spin–orbit coupling. Every transition is moved up by 1.48 eV, which makes the least direct gap 1.58 eV, as in HSE06. That is also its band gap, to within 0.02 eV.", "The transition across r²SCAN's least direct gap, at a point near k = (0.5, 0.45, 0), is forbidden or nearly so: its Kane energy 2|p|²/m is under 0.01 eV. No transition at that point up to 3.0 eV higher has a mean Kane energy of 1 eV.", "Averaged over polarisations, absorption reaches 1 per μm (10⁴ cm⁻¹) at 1.58 eV, which is 0.02 eV above the band gap of 1.56 eV, and 10 per μm at 1.88 eV. At 589 nm (2.10 eV) it is 58 per μm.", "The polarisations' onsets lie close together: their spread, from where one reaches 1 per μm to where all do, is 0.02 eV.", "Up to 9 eV, the mean ε₂, smoothed by 0.1 eV, has peaks of 17 at 2.0 eV, 5.3 at 3.7 eV and 5.6 at 6.3 eV.", "With the ions held, the mean permittivity is 6.96 in the static limit, for a long-wave index of 2.64 and a birefringence of 0.270. At 589 nm the mean refractive index is 1.15 (1.14 at 25° from c, 1.24 along b and 1.17 at 10° from a), with a birefringence of 0.105. That photon's energy lies above the direct gap, so the index there is the real part of a complex one, and can change fast with the wavelength. The mean index doesn't rise from 656 nm to 486, where it is 5.42 and 1.83, so it has no Abbe number.", "Sunlight (AM1.5G) offers 26.8 mA/cm² above the band gap of 1.56 eV, of which a film 500 nm thick on a mirror, with no reflection at its front, absorbs 20.9. With only the radiative loss of a perfect absorber with that gap, the film's efficiency would be 24.3%.", "The shift exceeds the gap that it corrects, so the strength of the absorption near the edge is uncertain. In a magnet one shift for all transitions is crude, and those within an ion's own shell, which colour many such crystals, are missing. r²SCAN misplaces the f levels of Ce, so the transitions from or to them are unreliable.", "HSE06 can hold up moments and open a false gap in a compound of a 4d or 5d metal that is really a metal, as many ruthenates and molybdates are.", "The remaining notes are on the crystal's structure and ground state.", "Without a U, the gap in r²SCAN of a compound with moments on an open d shell can be several times too narrow.", "The ground state leaves out spin–orbit coupling, which is strong on Rh, and can change or remove the moments, and with them the order and any gap."], "on_the_method": {"known_error": "Our tests don't cover a spectrum that fails its checks."}}, "run_times": {"this_property": ["HSE06 single point with band energies (20 atoms, 24 k-points, bands at 9 k-points, spin-polarised): 7.9 min on 16 vCPUs (Intel Xeon).", "r²SCAN single point with independent-particle optics, 2 runs (20 atoms, 336 k-points, spin-polarised): 2.6 min (1 k-point for the optics, 78 empty bands) and 30 min (115 empty bands, k·p interpolation between the k-points) on 16 vCPUs (Intel Xeon).", "Together these used 11 vCPU-hours."]}}